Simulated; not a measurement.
{"formula": "La2Mg16Bi", "space_group": "R3m", "property": "orbital make-up of the electronic states", "method": {"name": "r²SCAN, with Löwdin's projections of the states", "program": "our DFT code", "known_error": "In our tests on 61 crystals, our DFT code and VASP agreed within 0.05 eV on a centre and 1 point on a share nine times in ten, but another choice of orbitals often changes a share by 10 to 60% of itself, and typically moves a centre by 0.1 eV, or by 0.3 for an early metal's d and 0.7 for a metal's p."}, "notes": ["Our DFT code projects the states on free atoms' orbitals, made orthogonal by Löwdin's method, and our own script averages over energy, so counts and shares are approximate.", "A shell's centre is the mean energy of the middle 80% of its filled states, over all its element's atoms, and its marks are the means around their 10% and 90% points. Its count includes its share of the bonds, so a formally empty shell has one too.", "Energies are from the Fermi level, and states are counted down to −12 eV, or −17 for La 5d, Bi 6s and Bi 6p. A shell may have gaps between its marks, so its centre is a mean and needn't be a level. Weight in a distant band can pull a mark far out, and the centre too.", "Densities of states are of both spins, and are converged to about 5%, except beside narrow peaks and in dips. Those at the Fermi level are averaged over about 0.1 eV, so beside a steep edge they take in its tail.", "The d shell of La is wide enough to take in part of the neighbours' states, so its weight in the filled states and at the Fermi level can be too high.", "The f shell of La is empty in the free atom, so its count is mixed in from other states, and its weight in the filled states and at the Fermi level depends much on the projection.", "These states are calculated without spin–orbit coupling, which would split Bi 6p."], "caution": "Some of these results are doubtful; see the notes after them.", "structure": {"cell": {"a": 10.411, "c": 15.175}, "sites": [["La", "3a", 0, 0, 0], ["La", "3a", 0, 0, 0.3391], ["Mg", "3a", 0, 0, 0.5756], ["Mg", "9b", 0.1634, 0.8366, 0.5021], ["Mg", "9b", 0.1652, 0.8348, 0.1577], ["Mg", "9b", 0.1741, 0.8259, 0.8457], ["Mg", "18c", 0.0241, 0.3574, 0.3348], ["Bi", "3a", 0, 0, 0.773]], "relaxed_in": "r²SCAN", "starting_structure": "a calculated one from the Alexandria database"}, "values": {"filled_shells": {"La 5d": {"electrons_per_atom": 3.0, "centre_eV": -1.39, "lower_mark_eV": -3.5, "upper_mark_eV": -0.3}, "La 4f": {"electrons_per_atom": 0.1, "centre_eV": -0.84, "lower_mark_eV": -2.6, "upper_mark_eV": -0.1}, "Bi 6s": {"electrons_per_atom": 1.9, "centre_eV": -11.42, "lower_mark_eV": -11.5, "upper_mark_eV": -7.6}, "Bi 6p": {"electrons_per_atom": 4.5, "centre_eV": -3.08, "lower_mark_eV": -5.3, "upper_mark_eV": -1.3}}, "states_at_the_fermi_level_per_eV_per_atom": 0.41, "mean_states_per_eV_per_atom_in_ranges_from_the_fermi_level": {"−1.5 to 0 eV": 0.47, "−0.3 to 0 eV": 0.41, "0 to 0.3 eV": 0.34, "0 to 1.5 eV": 0.71}, "shares_at_the_fermi_level_percent": {"La 5d": 29, "La 4f": 3, "Bi 6p": 3, "the rest": 64}, "states_at_the_fermi_level_per_eV_per_atom_of_its_element": {"La 5d": 1.11, "La 4f": 0.13, "Bi 6s": 0.032, "Bi 6p": 0.22}}, "ground_state": {"method": "r²SCAN", "program": "our DFT code", "energy_above_hull_meV_per_atom": 61, "magnetic_order": "none"}, "notes_on_the_results": {"notes": ["Within 1.5 eV of the Fermi level the density of states, per eV and atom and averaged over about 0.1 eV, is highest (2.90) at the upper end of that range. Within 1.5 eV of the Fermi level it is lowest (0.30) at +0.20 eV.", "The rest of the states lies in shells that aren't named, such as most elements' outer s, or in no orbital, as between the atoms. At the Fermi level it is so large that the named shells are a poor description. Most metals' empty p shells aren't projected on, so their neighbours' counts and shares take in part of that weight."]}, "run_times": {"this_property": ["Our DFT code, r²SCAN single point with density of states (19 atoms, 5×5×5 k-mesh, 9×9×9 k-mesh for the density of states): 66 s on 16 vCPUs (AMD EPYC)."]}}